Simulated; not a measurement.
{"formula": "RbIrS2", "space_group": "R3m", "property": "effective masses", "method": {"name": "r²SCAN without spin–orbit coupling or phonons, as the bare bands' conductivity masses, averaged over each edge's carriers at 300 K", "program": "The DFT code and BoltzTraP2 26.3.1", "known_error": "In our tests against HSE06 with spin–orbit coupling, r²SCAN's mean masses were 8% off for the electrons of 12 semiconductors and 13% off for the holes of nine, which were mostly too light."}, "notes": ["A carrier's mass is the harmonic mean over directions.", "The distance to the next band is the least at one k-point, among the states within 0.1 eV of the edge.", "Coordinates of k are in the reciprocal axes of the conventional cell.", "The remaining notes are on the crystal's structure and ground state.", "The gap in r²SCAN is typically 20 to 30% too narrow, by our tests."], "values": {"electron_mass_mₑ": 0.47, "electron_masses_by_direction_mₑ": {"in the ab plane": 0.39, "along c": 0.81}, "electron_density_of_states_mass_mₑ": 1.7, "effective_density_of_conduction_states_at_300_K_per_cm3": 5.5e+19, "conduction_bottom_at": "near k = (0, 0.25, 0.93)", "distance_to_the_next_conduction_band_eV": 0.95, "hole_mass_mₑ": 1.1, "hole_masses_by_direction_mₑ": {"in the ab plane": 0.88, "along c": 1.9}, "hole_density_of_states_mass_mₑ": 4.7, "effective_density_of_valence_states_at_300_K_per_cm3": 2.5e+20, "valence_top_at": "near k = (0.02, 0.16, 1.33)", "distance_to_the_next_valence_band_eV": 0.57}, "structure": {"cell": {"a": 3.715, "c": 21.324}, "sites": [["Rb", "3a", 0, 0, 0], ["Ir", "3a", 0, 0, 0.1699], ["S", "3a", 0, 0, 0.555], ["S", "3a", 0, 0, 0.7836]], "relaxed_in": "r²SCAN", "starting_structure": "a calculated one from the Alexandria database"}, "ground_state": {"method": "r²SCAN", "program": "dft", "energy_above_hull_meV_per_atom": 6, "magnetic_order": "none"}, "notes_on_the_results": {"notes": ["The remaining notes are on the crystal's structure and ground state.", "The crystal lies 6 meV per atom above another structure of this formula, one from OQMD in space group R-3m."]}, "run_times": {"this_property": ["r²SCAN single point with band energies, 7 runs (4 atoms, 108 k-points): from 5 s (bands at 2 k-points) to 16 s (bands at 320 k-points) on 4 vCPUs (Intel Xeon), summing to 76 s.", "BoltzTraP2, band interpolation and Boltzmann transport (4 atoms, 3 bands, 661 irreducible k-points): 40 s on 4 vCPUs (Intel Xeon).", "Together these used 7.7 vCPU-minutes."]}}